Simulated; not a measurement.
{"formula": "Sc4Sn2C", "space_group": "I4/mmm", "property": "band gap", "method": {"name": "HSE06, without phonons or spin–orbit coupling, but for the values that name the coupling", "program": "dft", "known_error": "In our tests HSE06 closed several narrow gaps, of up to 0.3 eV, and an optical one of 0.75 eV. A zero can also be false where the real crystal has a lower symmetry."}, "caution": "The crystal's structure or ground state is in some doubt; see the notes after the results.", "values": {"band_gap_eV": 0.0, "band_gap_with_spin_orbit_eV": 0.0}, "structure": {"cell": {"a": 4.451, "c": 14.949}, "sites": [["Sc", "4c", 0, 0.5, 0], ["Sc", "4e", 0, 0, 0.1546], ["Sn", "4e", 0, 0, 0.357], ["C", "2a", 0, 0, 0]], "relaxed_in": "r²SCAN", "starting_structure": "a calculated one from the Alexandria database"}, "ground_state": {"method": "r²SCAN", "program": "dft", "energy_above_hull_meV_per_atom": 0, "band_gap_eV": 0.0, "band_gap_with_spin_orbit_eV": 0.0, "magnetic_order": "none"}, "notes_on_the_results": {"notes": ["The valence and conduction bands overlap, by at least 0.18 eV.", "When HSE06 is made self-consistent with spin–orbit coupling, any gap is still under 0.05 eV.", "The remaining notes are on the crystal's structure and ground state.", "The ground state's bands, in r²SCAN, touch or overlap only slightly, and that functional can close a real gap."]}, "run_times": {"this_property": ["HSE06 single point with band energies (7 atoms, 147 k-points, bands at 9 k-points): 20 s on 16 vCPUs (AMD EPYC).", "HSE06+SOC single point with band energies (7 atoms, 147 k-points, bands at 3 k-points): 2.1 min on 16 vCPUs (AMD EPYC).", "Together these used 40 vCPU-minutes."]}}